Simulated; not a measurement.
{"reaction": "AlF3 + H2O → AlF2(OH) + HF", "what": "Exchange of F in aluminium trifluoride with H2O, in the gas", "ligands": {"OH": "hydroxo"}, "about": "Each species is calculated as one uncharged molecule in vacuum, in its lowest form found, whatever its form in a real solid, liquid or vapour. Molecules are chosen to fill series, and some have never been made.", "series": ["Exchange of F in MF3 with H2O, in the gas", "Exchange of X in AlX3 with H2O, in the gas", "Exchange of F in AlF3 with a co-reactant, in the gas"], "method": {"program": "The DFT code, in Gaussian basis sets, with all electrons and scalar relativity (X2C).", "structures": "Shapes, conformers and spins were searched with the learned potential OrbMol-v2. The lowest few of each spin were then relaxed in PBE0-D3(BJ), which also gave the harmonic vibrations. That used x2c-TZVPPall on C and H, and the energies' basis on other atoms.", "energies": "Single points on those structures, each with a search for lower electronic states, in x2c-TZVPPall (quadruple zeta from K on) with added diffuse functions, and with no counterpoise correction. Open shells are unrestricted, and so is a singlet where that lowers it. Each species has the spin that is lowest in ωB97M-V, which is the main method. ωB97M(2) is a double hybrid.", "CCSD(T)": "On restricted Hartree–Fock orbitals, in x2c-TZVPPall, plus MP2's change on going to x2c-QZVPPall with added diffuse functions. Hf to Hg instead have cc-pwCVTZ-PP and cc-pwCVQZ-PP, with core potentials. The valence is correlated, with any shells just under it, and the rest is frozen. It isn't extrapolated to a complete basis.", "thermal_terms": "An ideal gas at 1 bar, of rigid rotors with PBE0-D3(BJ)'s unscaled harmonic vibrations. The entropy of modes under about 100 cm⁻¹ is damped by Grimme's formula. Only one conformer counts, so entropies and free energies of floppy molecules are rough. All the methods share these terms, and the spin–orbit shift.", "charges_and_bond_orders": "Intrinsic charges and spin populations come from the DFT code's own form of intrinsic atomic orbitals, and bond orders are Wiberg–Mayer indices in similar orbitals.", "spin_orbit_coupling": "Only degenerate radicals' first-order lowering is counted, from their PBE0 orbitals, or for a free atom from the DFT code's built-in PBE atom."}, "check_against_measurements": "This reaction counts as unchecked, as the check had too few cases like it. On 30 measured exchange enthalpies (nearly all the mean, per ligand, of replacing all of a centre's halides, methyls or hydrides with HF or water), ωB97M-V is off by a mean of 5 kJ/mol (11%), and passes the marks that were set beforehand.", "check_of_the_search": "Of 139 random reactions that were searched again, with 2.5 times the effort and other random starts, 0 of 263 species and 2 of 32 saddles came out over 4 kJ/mol lower. The largest fall in a barrier was 41 kJ/mol (13%). The reaction enthalpies moved by a mean of 0.1 kJ/mol (0.04%). That leaves out 1 whose repeat hadn't ended.", "products_less_reactants": {"enthalpy_at_298_K_kJ_per_mol": {"ωB97M-V": 37.8, "PBE0-D3(BJ)": 36.8, "r²SCAN-D4": 39.1, "ωB97M(2)": 38.1, "CCSD(T)": 40.0}, "agreement": "The 5 values agree on its sign. They span 3 kJ/mol, or 8% of ωB97M-V's.", "its_parts_kJ_per_mol": {"ωB97M-V electronic energy": 40.0, "spin–orbit shift": 0.0, "PBE0-D3(BJ) zero-point energy": -2.3, "heating to 298 K": 0.1}, "PBE0-D3(BJ)_entropy_at_298_K_J_per_mol_K": 7, "ωB97M-V_Gibbs_energy_at_1_bar_kJ_per_mol": {"298 K": 36, "500 K": 34, "700 K": 32}, "D3(BJ)_dispersion's_part_of_PBE0's_value_kJ_per_mol": -0.9}, "barrier": {"path": "One step, in the reactant's spin, in which one molecule of the co-reactant binds to the centre, and passes a hydrogen to the leaving ligand's donor atom. No other mechanism was searched, and one may be faster. Any complex of the two reactants isn't calculated here. Where a Lewis acid meets a base such as NH3 or H2O, the barrier from their complex can be higher by 100 kJ/mol or more.", "search": "It's the lowest found in 24 tries with the learned potential OrbMol-v2, refined in PBE0-D3(BJ). It was followed downhill to both sides in PBE0-D3(BJ) too. ", "check_against_measurements": "This kind of step is unchecked, as the check had no such case. A check on 9 measured activation energies (of β-hydride elimination from alkyls of B, Al and Ga, and of the decay of SiH4, Si2H6 and GeH4) missed its marks, as only 5 gave a saddle in PBE0. With ωB97M-V added for such saddles, 9 of the same cases give one, and ωB97M-V is off by a mean of 10 kJ/mol (6.3%), and most on Si2H6, whose saddle lies under its products. Its changes between like molecules are 83% off, and too few are clear for a verdict.", "notes": ["In enthalpy the saddle lies below the separate products, so parting those takes more than this barrier."], "from_the_separate_reactants_to_the_saddle_without_tunnelling": {"enthalpy_at_298_K_kJ_per_mol": {"ωB97M-V": 12.4, "PBE0-D3(BJ)": 9.1, "r²SCAN-D4": 10.4, "ωB97M(2)": 13.4, "CCSD(T)": 15.8}, "agreement": "The 5 values agree on its sign. They span 7 kJ/mol, or 53% of ωB97M-V's.", "its_parts_kJ_per_mol": {"ωB97M-V electronic energy": 11.0, "spin–orbit shift": 0.0, "PBE0-D3(BJ) zero-point energy": 6.0, "heating to 298 K": -4.6}, "PBE0-D3(BJ)_entropy_at_298_K_J_per_mol_K": -124, "ωB97M-V_Gibbs_energy_at_1_bar_kJ_per_mol": {"298 K": 49, "500 K": 76, "700 K": 101}, "D3(BJ)_dispersion's_part_of_PBE0's_value_kJ_per_mol": -3.4}, "saddle_in_PBE0-D3(BJ)": {"imaginary_wavenumber_cm⁻¹": 47, "breaking": [{"bond": "O–H", "length_Å": 1.696, "order": 0.12}, {"bond": "Al–F", "length_Å": 3.281, "order": 0.02}], "forming": [{"bond": "F–H", "length_Å": 0.94, "order": 0.65}, {"bond": "Al–O", "length_Å": 1.696, "order": 0.74}], "moving_hydrogen's_intrinsic_charge_e": 0.47, "centre's_intrinsic_charge_e": 1.73, "atoms_Å": "Al 0.000 0.000 0.000; F 0.235 1.157 -1.127; F 1.834 -0.706 2.627; F -1.353 -0.038 0.902; O 1.140 -1.242 0.187; H 1.677 -1.102 1.789; H 1.877 -1.342 -0.414"}}, "rates": {"method": "Transition-state theory for this one path, with no tunnelling or recrossing, for a free precursor molecule in 100 Pa of the co-reactant. It's capped where the step or its reverse would outrun the collisions of hard spheres 5 Å across. Where the two bind by over about 90 kJ/mol, most of the precursor can be held as their complex, and reacts more slowly than this. It's the forward rate alone, in the high-pressure limit, so a small molecule at a reactor's pressure can be far slower, and a surface far faster. The rates aren't checked against measurements, and an error of 10 kJ/mol changes one 8-fold at 300 °C. The methods share their entropies, whose error can be tenfold too, and isn't in the spread.", "200 °C": {"log10_of_the_rate_per_s": {"ωB97M-V": 2.0, "PBE0-D3(BJ)": 2.4, "r²SCAN-D4": 2.3, "ωB97M(2)": 1.9, "CCSD(T)": 1.7}, "spread_across_methods_in_powers_of_ten": 0.7, "in_ωB97M-V": {"set_by": "the saddle", "ΔH_kJ_per_mol": 13, "log10_of_the_prefactor_of_exp(−ΔH/RT)_per_s": 3.5}}, "300 °C": {"log10_of_the_rate_per_s": {"ωB97M-V": 2.3, "PBE0-D3(BJ)": 2.6, "r²SCAN-D4": 2.5, "ωB97M(2)": 2.3, "CCSD(T)": 2.0}, "spread_across_methods_in_powers_of_ten": 0.6, "in_ωB97M-V": {"set_by": "the saddle", "ΔH_kJ_per_mol": 14, "log10_of_the_prefactor_of_exp(−ΔH/RT)_per_s": 3.6}}, "400 °C": {"log10_of_the_rate_per_s": {"ωB97M-V": 2.6, "PBE0-D3(BJ)": 2.8, "r²SCAN-D4": 2.7, "ωB97M(2)": 2.5, "CCSD(T)": 2.3}, "spread_across_methods_in_powers_of_ten": 0.5, "in_ωB97M-V": {"set_by": "the saddle", "ΔH_kJ_per_mol": 14, "log10_of_the_prefactor_of_exp(−ΔH/RT)_per_s": 3.7}}}, "species": [{"species": "AlF3", "name": "aluminium trifluoride", "formula": "AlF3", "spin": "singlet", "starts_relaxed": {"by the learned potential": 16, "by DFT, until clearly higher": 3}, "in_PBE0-D3(BJ)": {"bonds_to_the_centre": [{"ligand": "F", "count": 3, "distances_Å": {"Al–F": 1.629}, "bond_order": 0.67, "relaxed_force_constant_N_per_m": 509, "ligand's_intrinsic_charge_e": -0.6}], "angles_degrees": {"F–Al–F": [120]}, "centre's_charge_e": {"intrinsic": 1.81, "Bader": 2.57}, "dipole_moment_D": 0.0, "highest_filled_level_eV": -11.77, "orbital_gap_eV": 10.07, "zero_point_energy_kJ_per_mol": 20.3, "entropy_at_298_K_J_per_mol_K": 278, "strongest_harmonic_infrared_bands_[cm⁻¹,km/mol]": [[246, 67], [298, 140], [957, 382]], "atoms_Å": "Al 0.000 0.000 0.000; F 0.322 0.973 -1.266; F 1.155 -0.307 1.106; F -1.477 -0.667 0.160"}}, {"species": "H2O", "name": "water", "formula": "H2O", "smiles": "O", "spin": "singlet"}, {"species": "AlF2(OH)", "name": "difluoro(hydroxo)aluminium", "formula": "HAlF2O", "spin": "singlet", "starts_relaxed": {"by the learned potential": 24, "by DFT, until clearly higher": 3}, "in_PBE0-D3(BJ)": {"bonds_to_the_centre": [{"ligand": "F", "count": 2, "distances_Å": {"Al–F": 1.633}, "bond_order": 0.66, "relaxed_force_constant_N_per_m": 497, "ligand's_intrinsic_charge_e": -0.61}, {"ligand": "OH", "count": 1, "distances_Å": {"Al–O": 1.673}, "bond_order": 0.83, "relaxed_force_constant_N_per_m": 439, "ligand's_intrinsic_charge_e": -0.5}], "angles_degrees": {"F–Al–F": [119], "F–Al–O": [119, 122]}, "centre's_charge_e": {"intrinsic": 1.71, "Bader": 2.56}, "dipole_moment_D": 1.94, "highest_filled_level_eV": -10.01, "orbital_gap_eV": 8.62, "zero_point_energy_kJ_per_mol": 49.9, "entropy_at_298_K_J_per_mol_K": 299, "strongest_harmonic_infrared_bands_[cm⁻¹,km/mol]": [[350, 129], [626, 126], [936, 189], [968, 174], [3983, 105]], "atoms_Å": "Al 0.000 0.000 0.000; F 0.258 0.477 -1.540; F 0.188 1.094 1.204; O -0.446 -1.586 0.291; H -0.616 -1.945 1.158"}}, {"species": "HF", "name": "hydrogen fluoride", "formula": "HF", "smiles": "F", "spin": "singlet"}], "run_times": ["search over shapes, conformers and spins, with the learned potential OrbMol-v2, 4 runs (2 to 5 atoms): 10 to 28 s each on 4 vCPUs (AMD EPYC, Intel Xeon).", "PBE0-D3(BJ) relaxations and vibrations, in the DFT code, 4 runs (2 to 5 atoms): 4 to 65 s each on 4 vCPUs (AMD EPYC).", "single points in four functionals, with PBE0's charges and bond orders, in the DFT code, 5 runs (2 to 7 atoms): 9 to 46 s each on 4 vCPUs (AMD EPYC).", "CCSD(T) in a triple-zeta basis, and MP2 in a quadruple-zeta one, in the DFT code, 4 runs (2 to 5 atoms): 3 to 12 s each on 4 vCPUs (AMD EPYC).", "search for the saddle point, with the learned potential OrbMol-v2 (7 atoms): 135 s on 4 vCPUs (AMD EPYC).", "PBE0-D3(BJ) saddle search and vibrations, in the DFT code (7 atoms): 149 s on 4 vCPUs (AMD EPYC).", "CCSD(T) in a triple-zeta basis, and MP2 in a quadruple-zeta one, in the DFT code (7 atoms): 29 s on 8 vCPUs (Intel Xeon)."]}